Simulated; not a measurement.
{"formula": "VCoIr2", "space_group": "P4/mmm", "property": "magnetic moments under pressure", "method": {"name": "r²SCAN, from cells of slightly less and more volume with the shape and atoms relaxed, at 0 K", "program": "dft", "known_error": "In our tests of r²SCAN on three strongly magnetic metals, the net moment's fall with pressure was within 12% of the measured one in two of them, but three times too small in YFe₂, and in 29 crystals whose d ln m/d ln V was 1 or more, another meta-GGA found no magnetic order in half, and typically differed by a factor of two in the rest."}, "notes": ["The values leave out spin–orbit coupling.", "The remaining notes are on the crystal's structure and ground state.", "r²SCAN puts the magnetic metals Cr, Fe and Co too low in energy beside many of their compounds, so one that has been made can seem unstable, most of all where that element is among its competing phases.", "r²SCAN can give a metal moments that are too large, or that the real one lacks, and can choose the wrong order."], "structure": {"cell": {"a": 3.788, "c": 3.61}, "sites": [["V", "1a", 0, 0, 0], ["Co", "1c", 0.5, 0.5, 0], ["Ir", "2e", 0, 0.5, 0.5]], "relaxed_in": "r²SCAN", "starting_structure": "a calculated one from the Alexandria database"}, "values": {"log_moment_slope_with_log_volume": 4.28, "hydrostatic_bulk_modulus_GPa": 277}, "ground_state": {"method": "r²SCAN", "program": "dft", "energy_above_hull_meV_per_atom": 44, "magnetic_order": "antiferromagnetic"}, "notes_on_the_results": {"notes": ["With 2% less and more volume (steps of 0.02 in ln V), and the shape and atoms relaxed, in the same magnetic order, the pressure changes by +5.75 and −5.31 GPa, which is a bulk modulus of 277 GPa. Each 1% of volume changes a by 0.34% and c by 0.31%.", "The integral of the spin density's size, which is 0.44 μB per atom, changes by −9.50% when squeezed and by +7.62% when stretched, so d ln m/d ln V is 4.28."]}, "run_times": {"this_property": ["r²SCAN relaxation in a fixed cell, 5 runs (8 atoms, 882 k-points, spin-polarised, 1 step): 11 to 19 s each on 16 vCPUs (Intel Xeon), summing to 72 s."]}}